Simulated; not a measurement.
{"formula": "MgPd3Au", "space_group": "C2/c", "property": "electric field gradients and quadrupole couplings", "method": {"name": "r²SCAN", "program": "our DFT code", "known_error": "These runs use's own PAW data, which differ from the ground state's."}, "notes": ["The gradients are for atoms at rest. Vzz is the tensor's principal value of largest size. A coupling is the size of eQVzz/h, for the isotope's tabulated quadrupole moment Q (Stone, IAEA, INDC(NDS)-0833, 2021). A site's number counts its element's sites in the structure's order.", "Spin–orbit coupling is left out, which can move the gradients at and beside Au. In our tests it moved some heavy elements' by next to nothing, and Bi's in Bi₂Se₃ by over half."], "caution": "Some of these results are doubtful; see the notes after them.", "structure": {"cell": {"a": 4.806, "b": 14.185, "c": 4.815, "beta": 107.31}, "sites": [["Mg", "4e", 0, 0.1481, 0.25], ["Pd", "4e", 0, 0.5495, 0.25], ["Pd", "4e", 0, 0.7482, 0.25], ["Pd", "4e", 0, 0.9479, 0.25], ["Au", "4e", 0, 0.3507, 0.25]], "relaxed_in": "r²SCAN", "starting_structure": "a calculated one from the Alexandria database"}, "values": {"sites": {"Mg": {"Vzz_1e21_V_per_m2": -0.27, "asymmetry": 0.28, "isotope": "25Mg", "quadrupole_coupling_size_MHz": 1.32, "highest_NQR_line_MHz": 0.391}, "Pd1": {"Vzz_1e21_V_per_m2": -2.74, "asymmetry": 0.92, "isotope": "105Pd", "quadrupole_coupling_size_MHz": 43.8, "highest_NQR_line_MHz": 11.7}, "Pd2": {"Vzz_1e21_V_per_m2": 4.88, "asymmetry": 0.52, "isotope": "105Pd", "quadrupole_coupling_size_MHz": 77.9, "highest_NQR_line_MHz": 22.3}, "Pd3": {"Vzz_1e21_V_per_m2": -2.48, "asymmetry": 0.34, "isotope": "105Pd", "quadrupole_coupling_size_MHz": 39.6, "highest_NQR_line_MHz": 11.6}, "Au": {"Vzz_1e21_V_per_m2": -8.99, "asymmetry": 0.56, "Vzz_axis": "at 46° to its shortest bond (to Pd)", "isotope": "197Au", "quadrupole_coupling_size_MHz": 119, "highest_NQR_line_MHz": 62.4}}}, "ground_state": {"method": "r²SCAN", "program": "our DFT code", "energy_above_hull_meV_per_atom": 10, "magnetic_order": "none"}, "notes_on_the_results": {"notes": ["By Löwdin's projections in our DFT code, Au's d orbitals hold 9.75 electrons, and dxy + dx²−y² − (dxz + dyz)/2 − dz² is +0.01, with z along the axis of Vzz. These counts move charge from anions to cations, so they compare only between sites with like neighbours, and to about 0.03 electron. A positive imbalance makes Vzz more positive, but uneven p orbitals, which aren't counted, often outweigh it.", "The gradient at Pd1, Pd2 and Pd3 is what is left of large parts that cancel. In our repeats of gradients over 0.3 × 10²¹ V/m² that passed our other checks, our DFT code's and VASP's sizes differed by over a quarter at 3 of 36 sites of Pd.", "The gradient at Au is less sure than the known error says. Those of linear gold(I) were 11 to 38% too small, and those of square-planar gold(III) up to 1.9 mm/s off, most of all where the measured one is near zero.", "At Mg, Pd1, Pd2 and Pd3, a coarser mesh of k-points may change the gradient by up to a quarter, or by 0.04 × 10²¹ V/m² where it is small.", "Where the asymmetry is near 1, Vzz's sign and axis say little."]}, "run_times": {"this_property": ["Our DFT code, r²SCAN single point with electric field gradients (10 atoms, 2,592 k-points): 2.1 min on 16 vCPUs (Intel Xeon).", "Our DFT code, r²SCAN single point with electric field gradients on a coarser k-mesh as a check (10 atoms, 1,440 k-points): 51 s on 16 vCPUs (Intel Xeon).", "Our DFT code, r²SCAN single point (10 atoms, 600 k-points): 21 s on 16 vCPUs (AMD EPYC).", "Together these used 53 vCPU-minutes."]}}